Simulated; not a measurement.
{"formula": "Li3Bi", "space_group": "Fm-3m", "property": "electronic permittivity and Born charges", "method": {"name": "HSE06 perturbation theory, with the ions held, on the structure from r²SCAN", "program": "dft", "known_error": "In our tests of HSE06 on 19 crystals without moments, the electronic permittivity was typically 2% from the measured one, and at worst 35% too low."}, "notes": ["The indices and the reflectance, at normal incidence, hold well below the gap and above the vibrations, and the polarisability is by Clausius and Mossotti's relation.", "Tensors have x along a and y in the plane of a and b, and a Born tensor is that of the atom at its site's listed position, with a row for each direction of the field. An element's sites are numbered in the structure's order.", "The structure's stability wasn't tested in HSE06.", "The remaining notes are on the crystal's structure and ground state.", "A real form can lie above another if it is made at high pressure or temperature. DFT can also misrank two forms, as r²SCAN puts rutile above anatase, and hcp Co above bcc.", "Without spin–orbit coupling, the gap in r²SCAN of a compound of Pb, Bi or Po can be far wider than the real one, as it is in PbTe and Bi₂Te₃.", "With spin–orbit coupling a gap in r²SCAN is usually too narrow, so it needn't be nearer the real one than the gap without."], "caution": "Some of these results are doubtful; see the notes after them.", "structure": {"cell": {"a": 6.701}, "sites": [["Li", "4a", 0, 0, 0], ["Li", "8c", 0.25, 0.25, 0.25], ["Bi", "4b", 0.5, 0.5, 0.5]], "relaxed_in": "r²SCAN", "starting_structure": "a calculated one from the Materials Project"}, "values": {"electronic_permittivity": 11.0, "refractive_index": 3.32, "principal_refractive_indices": [3.32, 3.32, 3.32], "birefringence": 0.0, "reflectance_below_the_gap": 0.288, "electronic_polarisability_Å3_per_formula_unit": 13.8, "electronic_permittivity_tensor": [[11.0, 0, 0], [0, 11.0, 0], [0, 0, 11.0]], "born_charges_e": [{"site": "Li1", "mean": 1.56}, {"site": "Li2", "mean": 0.73}, {"site": "Bi", "mean": -3.03}]}, "ground_state": {"method": "r²SCAN", "program": "dft", "energy_above_hull_meV_per_atom": 7, "magnetic_order": "none"}, "notes_on_the_results": {"notes": ["Where the gap without exact exchange is narrow or closed, as it is here, HSE06's electronic permittivity can be far off.", "Spin–orbit coupling more than halves the gap in r²SCAN, so these values, which leave it out, may be far off.", "The remaining notes are on the crystal's structure and ground state.", "The crystal lies 7 meV per atom above another structure of this formula, one from the Materials Project in space group P6_3/mmc."]}, "run_times": {"this_property": ["HSE06 single point (4 atoms, 4×4×4 k-mesh): 4 s on 16 vCPUs (AMD EPYC).", "HSE06 DFPT permittivity and Born charges with their ground state (4 atoms, 4×4×4 k-mesh, 6×6×6 non-uniform k-mesh for the field's response in a reduced basis, 3×3×3 k-mesh for the exact exchange in that response): 46 s on 16 vCPUs (AMD EPYC).", "Together these used 13 vCPU-minutes."]}}